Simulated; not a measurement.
{"formula": "PtO2", "space_group": "P-3m1", "property": "band gap", "method": {"name": "HSE06, without phonons or spin–orbit coupling, but for the values that name the coupling", "program": "dft", "known_error": "We have no test on such crystals, and in our tests on nine compounds of Pd, Pt or Ir without moments, none an oxide, fluoride or chloride, HSE06 missed the measured gap by 0.3 eV on average, either way."}, "notes": ["If this gap lies between the filled and the empty d levels of Pt, excitations within that shell can absorb light far below it.", "HSE06's band edges were sought on its k-mesh, at points where the ground state's bands lie at or near their edges, and where its own levels pointed to a narrower gap. So a place that symmetry doesn't fix is usually taken from those bands, and is only rough.", "The change that spin–orbit coupling makes to the gap is from HSE06 made self-consistent with it.", "Coordinates of k are in the reciprocal axes of the conventional cell.", "The remaining notes are on the crystal's structure and ground state.", "A real form can lie above another if it is made at high pressure or temperature. DFT can also misrank two forms, as r²SCAN puts rutile above anatase, and hcp Co above bcc."], "structure": {"cell": {"a": 3.122, "c": 4.024}, "sites": [["Pt", "1a", 0, 0, 0], ["O", "2d", "1/3", "2/3", 0.2308]], "relaxed_in": "r²SCAN+rVV10", "starting_structure": "a calculated one from the Materials Project"}, "values": {"band_gap_eV": 2.97, "gap_type": "indirect", "valence_top_at": "near k = (0.03, 0.13, 0.47)", "conduction_bottom_at": "near k = (0, 0.35, 0.32)", "least_direct_gap_eV": 3.6, "least_direct_gap_at": "near k = (0, 0.27, 0.33)", "band_gap_with_spin_orbit_eV": 3.04, "least_direct_gap_with_spin_orbit_eV": 3.6}, "measured": ["Measured on PtO2 (P-3m1): band gap 1.3 eV (film, optical)."], "ground_state": {"method": "r²SCAN+rVV10", "program": "dft", "energy_above_hull_meV_per_atom": 69, "band_gap_eV": 1.67, "band_gap_with_spin_orbit_eV": 1.7, "magnetic_order": "none"}, "notes_on_the_results": {"notes": ["The remaining notes are on the crystal's structure and ground state.", "The crystal lies 69 meV per atom above another structure of this formula, a measured one (COD 1530633) in space group Pnnm."]}, "run_times": {"this_property": ["HSE06 single point with band energies, 2 runs (3 atoms): 5 s (108 k-points, bands at 3 k-points) and 7 s (288 k-points, bands at 4 k-points) on 16 vCPUs (AMD EPYC).", "HSE06+SOC single point with band energies (3 atoms, 108 k-points, bands at 3 k-points): 13 s on 16 vCPUs (AMD EPYC).", "Together these used 6.7 vCPU-minutes."]}}